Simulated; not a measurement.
{"formula": "CaMoO4", "space_group": "I4_1/a", "property": "the phonon spectrum, its stability, and the vibrational entropy and zero-point energy", "method": {"name": "harmonic phonons, starting from the crystal as relaxed in r²SCAN", "program": "dft", "settings": {"functional": "r2SCAN"}, "run_in": "r²SCAN", "as_run": ["Harmonic phonons with r²SCAN, by frozen waves at 4 distinct wavevectors, interpolated by phonopy from a superlattice that is at least 10 Å across. The LO–TO splitting is from Born charges and ε∞ found by perturbation theory with r²SCAN."], "by_quantity": ["standard entropy: r²SCAN, harmonic, at 298 K", "heat capacity: r²SCAN, harmonic, at constant volume, at 298 K", "highest phonon at Γ without LO–TO splitting: r²SCAN, harmonic"], "in_general": "Force constants come from frozen waves, after relaxing the crystal again if the functional is another, and the LO–TO splitting from Born charges. Anharmonicity is left out, so a structure that heat keeps stable can have imaginary modes. Soft modes depend strongly on the cell, and therefore on the functional. Nine in ten simple crystals' entropies lie within 6% of measured ones (76 tests; CRC Handbook; Robie and Hemingway, 1995). The DFT code gives the forces and Born charges. Our own scripts find the force constants and frequencies at the calculated wavevectors. phonopy interpolates between them, and the scripts sum over its modes."}, "notes": ["Harmonic phonons with r²SCAN, by frozen waves at 4 distinct wavevectors, interpolated by phonopy from a superlattice that is at least 10 Å across. The LO–TO splitting is from Born charges and ε∞ found by perturbation theory with r²SCAN.", "Dispersion: every mode's frequency in cm⁻¹ along three lines from Γ, in the reciprocal axes of the conventional cell, up to the wave that doubles the primitive cell. A point with * is interpolated. At ζ = 0 the modes have the field of a long wave along that line."], "values": {"has_no_imaginary_phonon_by_r²SCAN": true, "lowest_optical_phonon_at_Γ_(negative_if_imaginary)_by_r²SCAN_in_cm⁻¹": 113, "highest_phonon_at_Γ_without_the_LO_shift_by_r²SCAN_in_cm⁻¹": 895, "lowest_phonon_among_the_waves_that_double_the_cell_(negative_if_imaginary)_by_r²SCAN_in_cm⁻¹": 72, "most_imaginary_phonon_(negative_or_0_if_there_is_none)_by_r²SCAN_in_cm⁻¹": 0, "top_of_the_phonon_spectrum_by_r²SCAN_in_cm⁻¹": 916, "mean_phonon_frequency_by_r²SCAN_in_cm⁻¹": 377, "ratio_of_the_lowest_phonon_gap's_upper_edge_to_its_lower_(1_if_there_is_no_gap)_by_r²SCAN": 1.74, "zero-point_energy_by_r²SCAN_in_meV_per_atom": 70.0, "vibrational_entropy_at_298_K_by_r²SCAN_in_J/(K·mol_of_atoms)": 20.1, "harmonic_heat_capacity_at_298_K_by_r²SCAN_in_J/(K·mol_of_atoms)": 18.7}, "structure": {"origin_choice": 2, "cell": {"a": 5.226, "c": 11.383}, "sites": [["Ca", "4a", 0, 0.25, 0.125], ["Mo", "4b", 0, 0.25, 0.625], ["O", "16f", 0.1506, 0.0075, 0.7097]], "relaxed_in": "r²SCAN", "starting_structure": "a measured one from the Crystallography Open Database"}, "notes_on_the_results": {"notes": ["Stability: no mode is imaginary at the wavevectors that were calculated, and the interpolation finds none between them, though it can miss a weak instability to a uniform strain.", "At Γ the optical modes are at 113, 147 (×2), 151 (×2), 192, 192 (×2), 204 (×2), 212, 217, 249, 266, 273 (×2), 315 (×2), 322, 329, 397, 405 (×2), 428, 430, 777, 797 (×2), 798 (×2), 849, 893 and 895 cm⁻¹. That is without the field of a longitudinal wave, with which the highest is 916 cm⁻¹. No mode elsewhere is higher.", "On the zone's boundary, where a wave doubles the cell, the lowest mode at each point is 72 cm⁻¹ at q = (0, 0, 1), 78 cm⁻¹ at q = (1/2, 0, 1/2) and 101 cm⁻¹ at q = (1/2, 1/2, 0). The softest has 57% of its kinetic energy on Mo, 29% on O and 14% on Ca, and moves the atoms mostly perpendicular to c. Mo moves furthest. Here q is in the reciprocal axes of the conventional cell.", "Branches, with each element's share of their kinetic energy: 28 from 0 to 443 cm⁻¹ (62% O, 21% Ca, 17% Mo); 8 from 773 to 916 cm⁻¹ (85% O, 15% Mo). The gap between them is 330 cm⁻¹ wide, and the frequency of its upper edge is 1.74 times that of its lower edge.", "The mean frequency is 377 cm⁻¹. By element it is 200 for Ca, 287 for Mo and 443 for O. At 298 K the root-mean-square displacement along one axis, averaged over all directions, is 0.085 Å for Ca, 0.075 Å for Mo and 0.097 Å for O.", "The zero-point energy is 70.0 meV per atom, and the vibrational free energy, with it, is 42 meV per atom at 298 K, −46 at 600 K and −217 at 1000 K. At 298 K the entropy is 20.1 and the heat capacity at constant volume 18.7 J/(K·mol of atoms), which is 75% of 3R. These leave out anharmonicity and thermal expansion.", "Along (ζ, 0, 0), ζ = 0: 0 (×3), 113, 147 (×2), 151, 158, 192, 192 (×2), 204, 212, 217, 249, 262, 266, 273 (×2), 315, 322, 329, 360, 397, 405 (×2), 428, 430, 777, 797, 798 (×2), 849, 893, 895, 916; ζ = 1/2*: 77, 87, 112, 129, 135, 147, 147, 159, 187, 198, 198, 200, 210, 212, 221, 247, 247, 256, 306, 321, 327, 362, 365, 385, 397, 403, 413, 423, 778, 788, 798, 812, 832, 892, 900, 909; ζ = 1: 72 (×2), 99 (×2), 106 (×2), 161 (×2), 192 (×2), 202 (×2), 207 (×2), 226 (×2), 229 (×2), 338 (×2), 347 (×2), 373 (×2), 407 (×2), 420 (×2), 773 (×2), 822 (×2), 872 (×2), 898 (×2).", "Along (ζ, ζ, 0), ζ = 0: as above; ζ = 1/4*: 65, 66, 110, 121, 134, 145, 154, 167, 183, 187, 198, 202, 221, 226, 232, 248, 250, 278, 290, 302, 319, 347, 381, 383, 387, 404, 411, 430, 790, 793, 803, 810, 827, 892, 900, 902; ζ = 1/2: 101 (×2), 123 (×2), 130 (×2), 159 (×2), 188 (×2), 196 (×2), 208 (×2), 228 (×2), 268 (×2), 310 (×2), 339 (×2), 377 (×2), 389 (×2), 418 (×2), 790 (×2), 813 (×2), 854 (×2), 900 (×2).", "Along (0, 0, ζ), ζ = 0: 0 (×3), 113, 147 (×2), 151 (×2), 192 (×2), 199, 204 (×2), 212, 217, 266, 273 (×2), 315 (×2), 318, 322, 329, 397, 405 (×2), 428, 443, 797 (×2), 798 (×2), 849, 893, 895, 899; ζ = 1/2*: 42 (×2), 71, 114, 123 (×2), 161 (×2), 183, 187 (×2), 212 (×2), 217, 222, 245 (×2), 249, 322, 336 (×2), 339, 344, 386, 406 (×2), 424, 436, 780 (×2), 815 (×2), 856, 886, 896, 900; ζ = 1: 72 (×2), 99 (×2), 106 (×2), 161 (×2), 192 (×2), 202 (×2), 207 (×2), 226 (×2), 229 (×2), 338 (×2), 347 (×2), 373 (×2), 407 (×2), 420 (×2), 773 (×2), 822 (×2), 872 (×2), 898 (×2)."]}, "run_times": {"this_calculation": ["r²SCAN single point, 43 runs: from 9 s (12 atoms, 72 k-points) to 2.0 min (24 atoms, 36 k-points) on 4 vCPUs (Intel Xeon), summing to 43 min.", "r²SCAN DFPT permittivity and Born charges with their ground state (12 atoms, 75 k-points): 57 s on 16 vCPUs (Intel Xeon).", "phonopy, phonon spectrum and thermal properties from given force constants (12 atoms): 5 s on 4 vCPUs (AMD EPYC).", "phonopy, phonon dispersion from given force constants (12 atoms): 1 s on 4 vCPUs (AMD EPYC).", "Together these used 3.2 vCPU-hours."]}}